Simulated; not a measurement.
{"formula": "Ba3SnTe4", "space_group": "P4/mmm", "property": "infrared spectrum", "method": {"name": "r²SCAN+rVV10, from the harmonic vibrations at Γ and the Born charges, with the response to a field in r²SCAN", "program": "dft", "known_error": "In our tests of r²SCAN on 200 measured infrared and Raman lines of 41 crystals, half of the frequencies were within 1.6% and nine in ten within 7%, soft ones worst, but no intensity was compared with a measurement."}, "notes": ["By symmetry, the optical modes are 2A1g + 2Eg, seen in Raman spectra alone; and 5A2u + 5Eu, seen in infrared spectra alone.", "Only a few kinds of bond are examined in naming a mode's motion, so it may also stretch others.", "The lines are at their harmonic, transverse frequencies, and a negative one is imaginary. Stability away from Γ wasn't calculated. Intensities are areas, averaged over directions and for a mole of the formula as it's written. A relative one has the largest as 100, and is null where symmetry forbids the line. Brackets give the direction of the field that is absorbed. Only the main shares of the kinetic energy are given.", "The values leave out spin–orbit coupling.", "The remaining notes are on the crystal's structure and ground state.", "Without spin–orbit coupling, a narrow gap in r²SCAN+rVV10 of a compound of Sb, Te, Hg or Tl can be too wide as well as too narrow.", "With spin–orbit coupling a gap in r²SCAN+rVV10 is usually too narrow, so it needn't be nearer the real one than the gap without."], "caution": "Some of these results are doubtful; see the notes after them.", "values": {"infrared_active_lines": 10, "strongest_line_cm-1": null, "as_calculated_for_the_unstable_structure": {"strongest_line_cm-1": null, "its_intensity_km_per_mol": null, "total_intensity_km_per_mol": 2254, "highest_polar_longitudinal_frequency_cm-1": 150, "lines": [{"frequency_cm-1": -88, "symmetry": "Eu (⊥ c)", "relative_intensity": 100, "raman_active": false, "kinetic_energy": "Sn 50%, Te 50%"}, {"frequency_cm-1": 27, "symmetry": "Eg", "relative_intensity": null, "raman_active": true, "kinetic_energy": "Ba 53%, Te 47%"}, {"frequency_cm-1": 29, "symmetry": "Eu (⊥ c)", "relative_intensity": 0, "raman_active": false, "kinetic_energy": "Te 49%, Sn 32%, Ba 19%"}, {"frequency_cm-1": 38, "symmetry": "Eu (⊥ c)", "relative_intensity": 0, "raman_active": false, "kinetic_energy": "Te 49%, Ba 46%"}, {"frequency_cm-1": 41, "symmetry": "A2u (∥ c)", "relative_intensity": 30, "raman_active": false, "kinetic_energy": "Sn 57%, Te 40%"}, {"frequency_cm-1": 60, "symmetry": "A2u (∥ c)", "relative_intensity": 0, "raman_active": false, "kinetic_energy": "Te 57%, Ba 34%"}, {"frequency_cm-1": 80, "symmetry": "A1g", "relative_intensity": null, "raman_active": true, "kinetic_energy": "Te 76%, Ba 24%"}, {"frequency_cm-1": 80, "symmetry": "A2u (∥ c)", "relative_intensity": 4, "raman_active": false, "kinetic_energy": "Ba 70%, Te 22%", "motion": "stretches Ba–Te"}, {"frequency_cm-1": 103, "symmetry": "A2u (∥ c)", "relative_intensity": 4, "raman_active": false, "kinetic_energy": "Te 65%, Ba 24%", "motion": "stretches Ba–Te"}, {"frequency_cm-1": 108, "symmetry": "A1g", "relative_intensity": null, "raman_active": true, "kinetic_energy": "Ba 76%, Te 24%"}, {"frequency_cm-1": 112, "symmetry": "Eu (⊥ c)", "relative_intensity": 34, "raman_active": false, "kinetic_energy": "Te 51%, Ba 49%", "motion": "stretches Ba–Te"}, {"frequency_cm-1": 115, "symmetry": "Eg", "relative_intensity": null, "raman_active": true, "kinetic_energy": "Te 53%, Ba 47%", "motion": "stretches Ba–Te"}, {"frequency_cm-1": 115, "symmetry": "Eu (⊥ c)", "relative_intensity": 12, "raman_active": false, "kinetic_energy": "Te 52%, Ba 48%", "motion": "stretches Ba–Te"}, {"frequency_cm-1": 135, "symmetry": "A2u (∥ c)", "relative_intensity": 8, "raman_active": false, "kinetic_energy": "Te 67%, Ba 28%", "motion": "stretches Ba–Te"}]}}, "structure": {"cell": {"a": 4.863, "c": 13.746}, "sites": [["Ba", "1a", 0, 0, 0], ["Ba", "2h", 0.5, 0.5, 0.2551], ["Sn", "1b", 0, 0, 0.5], ["Te", "1c", 0.5, 0.5, 0], ["Te", "1d", 0.5, 0.5, 0.5], ["Te", "2g", 0, 0, 0.2601]], "relaxed_in": "r²SCAN+rVV10", "starting_structure": "a calculated one from the Alexandria database"}, "ground_state": {"method": "r²SCAN+rVV10", "program": "dft", "energy_above_hull_meV_per_atom": 59, "magnetic_order": "none"}, "notes_on_the_results": {"notes": ["The mode at 88i cm⁻¹ would give the strongest line if its frequency were real. No line or strength counts as a value, since the structure is unstable.", "The Born charges, as means over directions and each element's atoms, are 2.45 for Ba, 5.43 for Sn and −3.20 for Te. A line's dipole needn't follow from the mean Born charges, since their principal values run from 3.93 to 6.18 for Sn and from −6.10 to −1.86 for Te.", "An imaginary frequency means that in r²SCAN+rVV10 the crystal would distort along that vibration. Moving the atoms along the vibration at 88i cm⁻¹ would lower the space group to Amm2 or Pmm2, or further, depending on how its components are combined."]}, "run_times": {"this_property": ["r²SCAN+rVV10 finite-difference Γ-point phonons with their ground state (8 atoms, 100 k-points): 62 s on 16 vCPUs (Intel Xeon).", "r²SCAN DFPT permittivity and Born charges with their ground state (8 atoms, 100 k-points, 363-point k-mesh for the density and further k-points of its own for the field's response): 37 s on 16 vCPUs (AMD EPYC).", "Together these used 26 vCPU-minutes."]}}